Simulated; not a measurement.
{"material": "amorphous Sn₆₂Ga₂₆W₁₂ oxide", "family": "amorphous oxide semiconductors", "design": {"base": "Sn", "second": "Ga", "second_percent": 26, "third": "W", "third_percent": 12, "fourth": null, "fourth_percent": 0}, "nominal_atomic_percent": {"Ga": 8.7, "O": 66.56, "Sn": 20.74, "W": 4.01}, "method": "One cell of this glass, which learned potentials quenched from the melt and DFT then relaxed. One cell's values scatter about the glass's. Springs kept the hot anions from pairing. So fast a quench leaves more disorder than a real glass has, and the composition may really crystallise or unmix. VASP then calculated the cells in r²SCAN+rVV10 at one k-point, without spin. A cell counts as relaxed if no force is over 0.15 eV/Å. A learned potential proposes how the ions follow a strain or a field, and directions in which it slides are pinned. That can leave one cell's modulus a fifth too high. The moduli are Voigt's averages, an upper bound. Neighbours are counted within 1.32 times the cation's usual distance to its three nearest anions, and their means are over the cations. The mean bond length averages each kind of bond's median. The formation energy is from the elements' crystals and molecules, whose runs had their own cutoff and k-meshes, with no correction. The electrons' responses are plain r²SCAN's. ε∞ is from our DFT code, by perturbation theory on a 3×3×3 mesh, with the cells as VASP had relaxed them. The ions' part of κ is VASP's, with Born charges from a finite field at one k-point. The spectrum is VASP's, of independent electrons on a 3×3×3 mesh, with the empty bands raised by HSE06's shift. Tauc's line is fitted where α is 30,000 to 200,000 per cm, and no gap is given where it ends well below the cells' lowest transitions. The index is at 633 nm, from our DFT code's ε∞, with that spectrum's dispersion.", "check_against_measurements": {"summary": "Against measurements on dense films and bulk glasses of oxides and oxynitrides, this method's mean error, and its root-mean-square error in a change, were: density 1% low and 5% (45 cases); Young's modulus 18% low and 21% (29 cases); index 1% high and 3% (34 cases); dielectric constant κ 3% low and 37% (76 cases); Tauc gap 13% low and 23% (31 cases, and 1 with no value). Over amorphous materials of all sorts, they were 1% high and 2% for 50 bond lengths, and 1% high and 13% for 53 coordination numbers. No formation energy or thermal conductivity was compared. Those cases had ε∞ from VASP's finite field at one k-point, so the index and κ with our DFT code's ε∞ haven't been compared with measurements.", "properties": {"density": {"bar": "met", "least_change_taken_as_resolved": "12%"}, "Young's modulus": {"bar": "missed, with an error in a change of 21% (23% among films), against a bar of 11% and 64% for predicting no change", "least_change_taken_as_resolved": "26%"}, "refractive index": {"bar": "missed, with an error in a change of 4.1% among films, against a bar of 3.5% and 19% for predicting no change", "least_change_taken_as_resolved": "7%"}, "dielectric constant κ": {"bar": "missed, with an error in a change of 37% (45% among films), against a bar of 15% and 90% for predicting no change", "least_change_taken_as_resolved": "57%"}, "mean bond length": {"bar": "missed, with an error in a change of 2.7% among films, against a bar of 2% and 22% for predicting no change", "least_change_taken_as_resolved": "4%"}, "mean coordination number": {"bar": "missed, with an error in a change of 13% (15% among films), against a bar of 10% and 69% for predicting no change", "least_change_taken_as_resolved": "17%"}}}, "atoms_in_the_cell": {"Ga": 8, "O": 64, "Sn": 20, "W": 4}, "density_g_per_cm3": 5.901, "youngs_modulus_gpa": 121.883, "mean_coordination": 5.531, "mean_bond_length_angstrom": 2.01, "formation_energy_ev_per_atom": -1.83, "static_dielectric_constant": 11.5, "refractive_index": 2.003, "tauc_gap_ev": 3.243, "bulk_modulus_gpa": 97.102, "shear_modulus_gpa": 47.212, "electronic_dielectric_constant": 3.847, "hse06_gap_between_levels_at_gamma_ev": 2.896, "failures": [], "structure_from_the_learned_potential": {"cubic_cell_side_angstrom": 10.984, "positions_angstrom": {"Ga": [[5.791, 5.279, 3.292], [7.071, 10.863, 9.486], [4.737, 2.849, 6.68], [4.894, 1.911, 3.317], [7.088, 8.162, 8.189], [2.474, 4.033, 7.838], [9.551, 8.588, 9.919], [5.029, 7.838, 5.479]], "O": [[4.214, 5.628, 2.464], [5.734, 1.532, 5.166], [6.161, 6.455, 8.11], [0.429, 1.411, 10.432], [0.435, 8.142, 6.442], [1.081, 1.74, 2.881], [5.732, 0.504, 2.358], [10.775, 9.963, 9.442], [8.717, 2.557, 6.379], [8.268, 9.476, 8.707], [0.675, 10.44, 1.204], [2.045, 2.577, 8.884], [7.83, 10.263, 5.595], [8.739, 7.272, 4.608], [2.458, 6.181, 5.017], [1.754, 8.022, 8.647], [10.466, 0.109, 6.783], [3.638, 9.844, 1.633], [5.682, 1.242, 10.072], [4.4, 3.501, 8.486], [0.104, 7.711, 10.935], [8.668, 5.26, 7.565], [0.101, 2.961, 5.057], [3.39, 1.36, 0.469], [0.972, 4.868, 6.82], [8.834, 0.86, 9.832], [10.35, 2.958, 8.202], [5.583, 6.093, 4.973], [1.225, 5.169, 9.413], [2.484, 10.367, 7.577], [10.56, 5.458, 4.772], [9.535, 9.509, 3.33], [8.414, 7.181, 9.546], [7.273, 0.852, 7.831], [3.725, 7.954, 6.77], [3.844, 4.545, 10.883], [9.619, 1.287, 1.454], [6.507, 4.8, 10.215], [9.695, 4.056, 2.678], [8.47, 1.637, 3.82], [8.241, 4.693, 5.014], [3.666, 3.029, 2.4], [1.786, 4.858, 2.993], [9.98, 6.819, 2.265], [4.138, 8.076, 3.789], [2.252, 6.261, 1.133], [3.903, 7.292, 9.875], [3.686, 10.454, 9.88], [9.38, 9.561, 0.584], [1.37, 8.361, 3.001], [1.438, 3.569, 0.714], [4.518, 1.149, 7.405], [6.258, 3.823, 6.408], [6.727, 8.94, 3.348], [3.467, 0.62, 3.616], [5.689, 9.535, 8.098], [7.499, 5.742, 2.765], [6.55, 9.811, 10.897], [3.286, 5.669, 7.839], [6.966, 7.856, 6.25], [9.64, 4.222, 10.606], [5.075, 9.769, 5.327], [6.02, 3.434, 3.489], [3.056, 3.396, 6.035]], "Sn": [[3.777, 1.528, 9.309], [1.825, 6.857, 10.28], [10.816, 8.62, 1.818], [10.237, 2.188, 3.276], [1.949, 6.909, 6.826], [5.009, 10.886, 0.472], [6.004, 10.965, 6.563], [2.661, 6.893, 3.097], [4.725, 9.955, 3.366], [7.018, 5.738, 6.356], [3.697, 9.021, 8.51], [9.998, 4.151, 6.438], [2.266, 0.503, 1.918], [4.829, 5.443, 9.292], [9.261, 1.236, 7.778], [0.373, 3.425, 9.941], [0.65, 9.749, 7.623], [8.304, 5.215, 9.621], [7.342, 2.8, 4.921], [1.625, 4.291, 4.874]], "W": [[2.908, 4.318, 1.415], [10.153, 0.318, 0.093], [9.24, 5.653, 3.392], [8.175, 8.977, 4.37]]}}, "structure_relaxed_by_dft": {"cubic_cell_side_angstrom": 10.97, "positions_angstrom": {"Ga": [[5.79, 5.275, 3.273], [7.078, 10.863, 9.493], [4.737, 2.836, 6.658], [4.88, 1.912, 3.317], [7.083, 8.152, 8.184], [2.474, 4.01, 7.806], [9.54, 8.577, 9.912], [5.021, 7.835, 5.477]], "O": [[4.205, 5.627, 2.461], [5.715, 1.539, 5.174], [6.141, 6.443, 8.076], [0.449, 1.417, 10.438], [0.424, 8.128, 6.432], [1.084, 1.734, 2.881], [5.732, 0.499, 2.361], [10.767, 9.972, 9.424], [8.705, 2.556, 6.37], [8.266, 9.475, 8.706], [0.688, 10.413, 1.188], [2.044, 2.567, 8.875], [7.806, 10.264, 5.599], [8.713, 7.233, 4.602], [2.452, 6.177, 5.007], [1.744, 8.019, 8.642], [10.45, 0.113, 6.759], [3.64, 9.817, 1.627], [5.692, 1.245, 10.069], [4.407, 3.495, 8.476], [0.099, 7.713, 10.93], [8.664, 5.249, 7.552], [0.104, 2.94, 5.056], [3.387, 1.371, 0.475], [0.973, 4.86, 6.817], [8.821, 0.887, 9.824], [10.352, 2.939, 8.184], [5.588, 6.092, 4.955], [1.202, 5.179, 9.401], [2.486, 10.358, 7.548], [10.552, 5.444, 4.783], [9.529, 9.492, 3.35], [8.405, 7.16, 9.522], [7.261, 0.862, 7.824], [3.713, 7.94, 6.767], [3.842, 4.542, 10.88], [9.612, 1.267, 1.46], [6.487, 4.798, 10.198], [9.706, 4.038, 2.674], [8.453, 1.617, 3.824], [8.231, 4.688, 4.988], [3.644, 3.028, 2.423], [1.764, 4.867, 2.981], [10.0, 6.807, 2.273], [4.135, 8.068, 3.779], [2.253, 6.274, 1.132], [3.899, 7.284, 9.863], [3.674, 10.446, 9.871], [9.361, 9.556, 0.589], [1.378, 8.373, 2.999], [1.423, 3.567, 0.715], [4.507, 1.14, 7.411], [6.253, 3.834, 6.397], [6.724, 8.933, 3.349], [3.455, 0.605, 3.619], [5.679, 9.512, 8.084], [7.501, 5.732, 2.731], [6.534, 9.779, 10.882], [3.278, 5.656, 7.827], [6.971, 7.863, 6.236], [9.618, 4.194, 10.587], [5.05, 9.766, 5.328], [6.02, 3.43, 3.475], [3.056, 3.388, 5.998]], "Sn": [[3.787, 1.539, 9.311], [1.812, 6.855, 10.271], [10.795, 8.622, 1.832], [10.219, 2.167, 3.273], [1.942, 6.894, 6.82], [5.005, 10.867, 0.471], [5.988, 10.95, 6.567], [2.657, 6.896, 3.094], [4.721, 9.942, 3.364], [7.024, 5.741, 6.333], [3.688, 9.013, 8.502], [9.992, 4.14, 6.429], [2.265, 0.496, 1.913], [4.81, 5.442, 9.274], [9.247, 1.235, 7.763], [0.381, 3.421, 9.929], [0.652, 9.746, 7.597], [8.287, 5.193, 9.606], [7.331, 2.799, 4.913], [1.61, 4.289, 4.857]], "W": [[2.893, 4.318, 1.426], [10.148, 0.314, 0.076], [9.233, 5.641, 3.391], [8.16, 8.959, 4.391]]}}, "run_times": ["melt and quench on the learned potential PET-MAD-S 1.6, 6 runs (96 to 104 atoms): 8,340 to 12,938 s each on 4 vCPUs (AMD EPYC).", "r²SCAN response to a field in our DFT code, 4 runs (96 to 104 atoms): 29 to 36 s each on one H100."]}